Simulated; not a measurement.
{"formula": "MgSiO3", "space_group": "C2/c", "property": "point defect", "of": {"defect": "Co on Mg's site", "site": ["Mg", "4e", 0, 0.0958, 0.25]}, "method": {"name": "r²SCAN supercell at one k-point, searched from several starting structures in PBEsol, relaxed in VASP, given its energies by single points in our DFT code, corrected for its size, and set against HSE06's band edges", "program": "VASP 6.6.1 for the supercells' structures, with our DFT code for their energies, our DFT code for the band edges and the permittivity, and pydefect 0.10.1 for the correction", "known_error": "Twenty-nine levels of Ti to Cu, nearly all in tetrahedral semiconductors, were 0.2 eV from measured ones on average, but both in gaps of over 3.5 eV were 0.8 too high; formation energies were 0.5 eV off for Schottky and Frenkel pairs, nearly all in halides, and a like calculation of neutral oxygen vacancies was 0.8 eV off. All those tests but the oxygen vacancies' had VASP's energies for the supercells, and not our DFT code's. The cells weren't relaxed again in our DFT code, which would usually change the energies only slightly. A capture's relaxation and emission peak are more sensitive to that."}, "notes": ["The remaining notes are on the crystal's structure and ground state.", "A real form can lie above another if it is made at high pressure or temperature. DFT can also misrank two forms, as r²SCAN puts rutile above anatase, and hcp Co above bcc.", "The gap in r²SCAN is typically 20 to 30% too narrow, by our tests."], "caution": "Some of these results are doubtful; see the notes after them.", "values": {"host_band_gap_eV": 6.64, "stable_charges": [2, 1, 0, -1], "transition_levels": [{"charges": "+2/+1", "above_valence_band_eV": 0.11, "below_conduction_band_eV": 6.53}, {"charges": "+1/0", "above_valence_band_eV": 2.16, "below_conduction_band_eV": 4.48}, {"charges": "0/-1", "above_valence_band_eV": 5.61, "below_conduction_band_eV": 1.03}], "formation_energy_with_fermi_level_at_valence_band_top_eV": {"+2": -1.96, "+1": -1.85, "0": 0.31, "-1": 5.92}, "formation_energy_with_fermi_level_in_mid_gap_eV": 0.31, "growth_for_these_energies": {"favours_the_defect": "most", "chemical_potentials_from_elements_at_0_K_eV": {"Co": 0.0, "Mg": -3.86}, "in_equilibrium_with": ["elemental Co", "solid SiO₂ from the Materials Project", "solid Mg₂SiO₄ from the Materials Project", "solid Co₃O₄ from the Materials Project"]}, "unpaired_electrons": {"+2": 1, "+1": 0, "0": 3, "-1": 2}, "capture_of_a_carrier": {"charge_before": -1, "captures": "hole", "zero_phonon_line_eV": 5.61, "relaxation_energy_eV": 1.03, "mean_phonon_energy_meV": 86, "huang_rhys_factor": 12.0, "classical_barrier_to_nonradiative_capture_eV": 5.06, "emission_peak_if_radiative_eV": 4.57, "emission_width_at_300_K_eV": 0.73}}, "structure": {"cell": {"a": 9.39, "b": 8.818, "c": 4.993, "beta": 102.45}, "sites": [["Mg", "4e", 0, 0.0958, 0.25], ["Mg", "4e", 0, 0.7286, 0.25], ["Si", "8f", 0.2017, 0.4095, 0.2853], ["O", "8f", 0.1211, 0.2656, 0.1322], ["O", "8f", 0.1218, 0.0916, 0.6408], ["O", "8f", 0.1469, 0.4419, 0.5785]], "relaxed_in": "r²SCAN", "starting_structure": "a calculated one from the Materials Project"}, "ground_state": {"method": "r²SCAN", "program": "our DFT code", "energy_above_hull_meV_per_atom": 9, "magnetic_order": "none"}, "notes_on_the_results": {"notes": ["Charges from +3 to −1 were calculated, in a supercell of 80 atoms whose images lie 9.6 Å apart. There, at one mean-value k-point, away from Γ, VASP relaxed 25 defect structures with PBEsol, and then, with r²SCAN, the best at each charge that the defect held. A relaxation stops, often at its first step in the second functional, once it is predicted to gain under 4 meV more in the first or 8 meV in the second, and that gain is counted. One that runs out of steps may have up to 50 meV left. The size correction (after Kumagai and Oba) uses a static permittivity of 6.1 to 8.3 by axis. Of two sites it is on the one that is lowest at a charge of +1, by 0.88 eV in PBEsol. Its other charges were started only there, and on another site its levels may differ.", "Aligned by the mean electrostatic potential, HSE06's valence-band top lies 0.88 eV below r²SCAN's, and its conduction-band bottom 0.20 eV above r²SCAN's, whose gap is 5.55 eV with the supercell's settings. Unless it is said below, a deep level stays put while those edges move, so its depth changes by that edge's shift.", "The formation energies and levels are from single points in our DFT code with r²SCAN, at the same k-point, on the structures that VASP relaxed: the perfect cell's and the defect's at charges of +2, +1, 0 and −1. The elements' energies are our DFT code's too, as the chemical potentials are. The structures, the spins, the orbitals that decide which states count and the relaxation that follows a capture are VASP's. So are r²SCAN's own gap and band edges above, and the energy by which the perfect crystal traps a carrier, which therefore compares only roughly with the energies here. Any other structure's energy is VASP's, plus the two codes' difference at the nearest of those charges.", "At a charge of +1, it has 6 O at 1.93 to 2.02 Å, where Mg had 6 O at 2.04 to 2.15 Å. At a charge of 0, with three unpaired electrons and 92% of the atoms' spin on one Co, it has 6 O at 2.04 to 2.18 Å, where Mg had 6 O at 2.04 to 2.15 Å. At a charge of +2, with one unpaired electron and 73% of the atoms' spin on one Co, it has 6 O at 1.88 to 1.98 Å, where Mg had 6 O at 2.04 to 2.15 Å. At a charge of −1, with two unpaired electrons and 95% of the atoms' spin on one Co, it has 6 O at 2.14 to 2.24 Å, where Mg had 6 O at 2.04 to 2.15 Å.", "These energies put the crystal 2 meV per atom above its competing phases of other formulas, which is within the functional's error, so it is taken as level with them, which narrows the chemical potentials' range or fixes them.", "At a charge of −1 the defect can capture a hole from the valence-band top, which frees 5.61 eV. The atoms then move, by 1.4 amu^½ Å in mass-weighted distance, and give 1.03 eV to phonons, so the emission peaks at 4.57 eV. Of that relaxation, 0.47 eV is the correction for the cell's size, mostly for the ions' polarisation beyond it. The motion and its forces are only those within the cell. By the forces that set off that motion, the phonons' mean energy is 86 meV, and so the Huang–Rhys factor is 12. That makes the band 0.70 eV wide at half its height in the cold, and 0.73 eV at 300 K. The two states' parabolas cross 5.1 eV up, which is the classical barrier to capture without light. Any error in HSE06's gap passes into these energies. Stiff modes rule the phonons' mean energy, so the Huang–Rhys factor is a lower bound. This isn't the light of a transition within Co's own d or f shells, which wasn't calculated. The hole is taken from its band's edge, though by this method it first traps itself in this crystal, by 0.91 eV, which would lower the zero-phonon line by as much. In our tests in GaN, this method's emission peaks were 0.15 to 0.9 eV too low.", "Where Co has a partly filled d or f shell, its levels are less sure, since r²SCAN misplaces such a shell. That near the valence-band top, and at so high a charge, (+2/+1) may not lie in the gap at all, given the error of the correction for the cell's size.", "O₂ is taken as no richer than at 1000 K and 1 bar, and all else is at 0 K. With the Fermi level less than 1.85 eV above the valence-band top, or less than 0.72 eV below the conduction-band bottom, its energy is below zero, so it would form until it had pushed the Fermi level back.", "The level (+2/+1) lies inside r²SCAN's own valence band, and would leave the gap if it moved with that edge to HSE06's. By this method, the last hole at a charge of +2 is bound hardly more deeply, if at all, than one that traps itself in the perfect crystal, which gains 0.91 eV with its self-interaction avoided. So it may belong or pass to the host, and that charge may not be stable. Only the nearest neighbours are listed, so longer bonds may be left out. HSE06 often makes so wide a gap too narrow, by a few tenths of an eV or, in the widest, by over 2 eV, so levels may lie further from one edge or both than is given, and one just inside the true gap may be missed. The edges' error also passes into the formation energies of charged states, and of those with a shallow or localised carrier.", "The remaining notes are on the crystal's structure and ground state.", "The crystal lies 9 meV per atom above another structure of this formula, a measured one (COD 1548551) in space group P2_1/c."]}, "run_times": {"this_property": ["Our DFT code, r²SCAN single point, 6 runs: from 9 s (20 atoms, 48 k-points) to 58 s (80 atoms, 1 k-point, spin-polarised, charged cell) on 4 vCPUs, summing to 3.0 min.", "Our DFT code, HSE06 single point with band energies (20 atoms, 36 k-points, bands at 1 k-point): 38 s on 16 vCPUs (AMD EPYC).", "Our DFT code, r²SCAN single point with band energies (20 atoms, 90 k-points, bands at 4 k-points): 12 s on 4 vCPUs (AMD EPYC).", "Our DFT code, r²SCAN DFPT Γ-point phonons, permittivity and Born charges with their ground state (20 atoms, 48 k-points, further k-points of its own for the field's response): 43 s on 16 vCPUs (AMD EPYC).", "pydefect, finite-size charge corrections, 27 runs: 2 to 4 s each on 4 vCPUs (AMD EPYC), summing to 83 s.", "Its runs, timed or not, include those on the perfect crystal, and any on an element, but not those behind its hull of competing phases."]}}